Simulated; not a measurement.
{"material": "amorphous Y₃₅Al₂₅Zr₂₃Hf₁₇ oxide", "family": "amorphous high-κ oxides", "design": {"base": "Y", "second": "Zr", "second_percent": 23, "third": "Al", "third_percent": 25, "fourth": "Hf", "fourth_percent": 17, "nitrogen": 0}, "nominal_atomic_percent": {"Al": 9.26, "Hf": 6.3, "O": 62.96, "Y": 12.96, "Zr": 8.52}, "method": "The learned potential PET-MAD-S 1.6 cooled 6 melts of about 99 atoms (starting temperature 4000 to 4400 K) at 89 to 97 K/ps, with its pressure corrected to DFT's, to 45% of their starting temperature, and then to 300 K in a few ps. r²SCAN+rVV10 then relaxed each glass's atoms and volume at 0 K. Springs kept the hot anions from pairing. So fast a quench leaves more disorder than a real glass has, and the composition may really crystallise or unmix. VASP then calculated the cells in r²SCAN+rVV10 at one k-point, without spin. A cell counts as relaxed if no force is over 0.15 eV/Å. A learned potential proposes how the ions follow a strain or a field, and directions in which it slides are pinned. That can leave one cell's modulus a fifth too high. The moduli are Voigt's averages, an upper bound. Neighbours are counted within 1.32 times the cation's usual distance to its three nearest anions, and their means are over the cations. The mean bond length averages each kind of bond's median. The formation energy is from the elements' crystals and molecules, whose runs had their own cutoff and k-meshes, with no correction. The electrons' responses are plain r²SCAN's. The spectrum is of independent electrons on a finer mesh, with the empty bands raised by HSE06's shift. Tauc's line is fitted where α is 30,000 to 200,000 per cm, and no gap is given where it ends well below the cells' lowest transitions. The index is at 633 nm, from ε∞ in a finite field, with that spectrum's dispersion.", "check_against_measurements": {"summary": "Against measurements on dense films and bulk glasses of oxides and oxynitrides, this method's mean error, and its root-mean-square error in a change, were: density 1% low and 5% (45 cases); Young's modulus 18% low and 21% (29 cases); index 1% high and 3% (34 cases); dielectric constant κ 3% low and 37% (76 cases); Tauc gap 13% low and 23% (31 cases, and 1 with no value). Over amorphous materials of all sorts, they were 1% high and 2% for 50 bond lengths, and 1% high and 13% for 53 coordination numbers. No formation energy or thermal conductivity was compared.", "properties": {"density": {"bar": "met", "least_change_taken_as_resolved": "12%"}, "Young's modulus": {"bar": "missed, with an error in a change of 21% (23% among films), against a bar of 11% and 64% for predicting no change", "least_change_taken_as_resolved": "26%"}, "refractive index": {"bar": "missed, with an error in a change of 4.1% among films, against a bar of 3.5% and 19% for predicting no change", "least_change_taken_as_resolved": "7%"}, "dielectric constant κ": {"bar": "missed, with an error in a change of 37% (45% among films), against a bar of 15% and 90% for predicting no change", "least_change_taken_as_resolved": "57%"}, "Tauc gap": {"bar": "missed, with an error in a change of 23%, against a bar of 9% and 39% for predicting no change", "least_change_taken_as_resolved": "26%"}, "mean bond length": {"bar": "missed, with an error in a change of 2.7% among films, against a bar of 2% and 22% for predicting no change", "least_change_taken_as_resolved": "4%"}, "mean coordination number": {"bar": "missed, with an error in a change of 13% (15% among films), against a bar of 10% and 69% for predicting no change", "least_change_taken_as_resolved": "17%"}}}, "density_g_per_cm3": {"mean": 5.606, "standard_error": 0.064, "cells": 6}, "youngs_modulus_gpa": {"mean": 123.786, "standard_error": 3.423, "cells": 6}, "refractive_index": {"mean": 1.984, "standard_error": 0.009, "cells": 4}, "static_dielectric_constant": {"mean": 18.163, "standard_error": 0.792, "cells": 4}, "tauc_gap_ev": {"mean": 5.444, "standard_error": 0.071, "cells": 4}, "mean_coordination": {"mean": 5.982, "standard_error": 0.056, "cells": 6}, "mean_bond_length_angstrom": {"mean": 2.131, "standard_error": 0.004, "cells": 6}, "formation_energy_ev_per_atom": {"mean": -3.643, "standard_error": 0.002, "cells": 6}, "reuss_lower_bound_on_youngs_modulus_gpa": 109.979, "neighbours": {"Al": {"O": {"number": 4.6, "median_distance_angstrom": 1.804}}, "Hf": {"O": {"number": 6.162, "median_distance_angstrom": 2.09}}, "O": {"Al": {"number": 0.676, "median_distance_angstrom": 1.804}, "Hf": {"number": 0.61, "median_distance_angstrom": 2.09}, "Y": {"number": 1.377, "median_distance_angstrom": 2.314}, "Zr": {"number": 0.856, "median_distance_angstrom": 2.124}}, "Y": {"O": {"number": 6.688, "median_distance_angstrom": 2.314}}, "Zr": {"O": {"number": 6.275, "median_distance_angstrom": 2.124}}}, "spectrum": {"note": "Near and below the gap it includes the defect states that so fast a quench leaves.", "photon_energy_ev": [4.4, 4.9, 5.4, 5.9, 6.4, 6.9, 7.4, 7.9, 8.4], "epsilon_2": [0.0, 0.0, 0.02, 0.265, 0.967, 2.169, 3.211, 4.115, 4.611]}, "notes_on_the_results": {"remarks": ["HSE06's highest filled and lowest empty levels at Γ, which may be a defect's, lie 5.50, 5.11, 5.25, 5.21 eV apart in the cells. It puts the six levels on each side of the gap 1.13 eV further apart, on average, than r²SCAN does.", "Tauc's line is fitted to the cells' mean r²SCAN spectrum of independent electrons, raised by that much, where α is 30,000 to 200,000 cm⁻¹. α first reaches 10,000 cm⁻¹ at 5.60 eV and 100,000 cm⁻¹ at 6.35 eV.", "The cells' own indices are 1.963, 2.006, 1.978, 1.990, and those cells' mean density is 5.629 g/cm³."]}, "run_times": ["melt and quench on the learned potential PET-MAD-S 1.6 (with VASP's single points, to correct its pressure), 6 runs (97 to 100 atoms): 4,415 to 8,133 s each on 4 vCPUs (AMD EPYC).", "r²SCAN+rVV10 relaxation in VASP, 6 runs (97 to 100 atoms): 164 to 523 s each on 16 vCPUs (AMD EPYC, Intel Xeon).", "r²SCAN response to a field in VASP, 4 runs (97 to 100 atoms): 759 to 1,143 s each on 16 vCPUs (AMD EPYC, Intel Xeon).", "r²SCAN+rVV10 force constants in VASP, 4 runs (97 to 100 atoms): 257 to 779 s each on 16 vCPUs (AMD EPYC, Intel Xeon).", "r²SCAN+rVV10 elastic constants in VASP, 6 runs (97 to 100 atoms): 612 to 1,409 s each on 16 vCPUs (AMD EPYC, Intel Xeon).", "HSE06 levels in VASP, 4 runs (97 to 100 atoms): 126 to 262 s each on 16 vCPUs (AMD EPYC, Intel Xeon).", "r²SCAN optical spectrum in VASP, 4 runs (97 to 100 atoms): 377 to 859 s each on 16 vCPUs (AMD EPYC, Intel Xeon)."]}